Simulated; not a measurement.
{"material": "Rh₂P on GaN(000-1)", "family": "contacts to nitride semiconductors", "design": {"semiconductor": "GaN", "face": "(000-1)", "contact": "Rh2P"}, "name": "Rh₂P on GaN(000-1)", "semiconductor": "GaN", "semiconductor_face": "(000-1)", "contact": "Rh2P", "contact_structure": "relaxed from COD 1539071", "contact_space_group": "Fm-3m", "spin": "none, so any magnetic order is left out", "terminating_element": null, "segregated_element": null, "method": "Periodic cells of alternating semiconductor and contact, each with two interfaces and its own orientation of the contact, which takes the strain. The learned potential PET-MAD chose each cell's endings and arrangement. Our DFT code then relaxed all but the semiconductor's middle in r²SCAN (PAW, 480 eV). A barrier joins r²SCAN's Fermi level to the bulk's HSE06 band edges through the electrostatic potential in that middle, with spin–orbit coupling in the valence edge. It is the named face's, and the interface energy is the mean of that face's and the opposite one's. The interface energy is against the bulk semiconductor and the strained contact, whose strain energy is the learned potential's, at the chemical potentials given, which are in the middle of any range that is left free, and against the pure element for any added atoms. That with no reservoir has each cell at the potentials that favour it least, of those that the two crystals allow. A relaxation has settled once its forces are under 0.12 eV/Å and the next step promises under 0.03 eV, or once they are under 0.35 eV/Å and two steps have gained under 0.03 eV.", "check_against_measurements": {"summary": "This method failed its comparison with measurements on such contacts. Against published electron barriers of 13 contacts on GaN and AlN, it was 1.16 eV off (root mean square), though studies of n-type and p-type layers differ by more than that among themselves. Within one study, the difference between two contacts was 1.00 eV off, which is worse than the 0.42 eV of predicting none. AlGaN₂, BN, most compounds and interface energies are unchecked. That comparison came before the search was made to favour stoichiometric faces, and a rerun of most of its cases was still worse than predicting none. The calculated gaps of GaN and AlN are 3.15 and 5.61 eV, against a measured 3.43 (Liu et al., MRS Proceedings) and 6.02 (Physical Review B 82, 075208, 2010). So these values are this method's, and aren't known to be a real contact's.", "properties": {}}, "notes": ["with one cell, the barrier is that of the arrangement found, and another search could give a different one", "on this polar face the barrier is rough, as the potential's slope in the semiconductor's middle is followed in a straight line to the face", "every interface is clean and at 0 K; the search lets the outer 3 to 4 Å of each crystal mix, which for a reactive metal can take up most or all of the contact, as that may be only 11 Å thick", "the search is short and can miss the lowest arrangement, and the barriers have no image lowering or band bending", "the k-mesh is shifted to leave out the zone's centre, so states at a band's very edge aren't sampled; a negative barrier means that the Fermi level lies in the band, and its size is rough", "VASP supplied the band edges' small steps from the k-mesh to the true extrema, and the spin–orbit shift", "in choosing the cells, any more or less N than a stoichiometric face has was priced at whichever end of the semiconductor's range of chemical potentials favours it least", "the search could add or remove outer atoms, so the element that meets the contact needn't be the one that usually ends this face"], "electron_barrier_eV": 2.43, "hole_barrier_eV": 0.72, "hse06_band_gap_eV": 3.15, "interface_energy_J_per_m2": 2.32, "interface_energy_with_no_reservoir_J_per_m2": 2.43, "values_are": "means over the cells", "cells_without_a_result": 0, "barrier_standard_error_eV": 0.27, "barrier_standard_error_is": "from the 0.27 eV by which such a contact's cells usually scatter", "chemical_potentials_against_the_elements_eV": {"Ga": -0.65, "N": -0.65, "Rh": -0.63, "P": -1.27}, "cells": [{"contact_face": "(100)", "contact_strains_percent": [0.3, -3.5], "area_angstrom2": 44.0, "formula": "Ga45N45P15Rh29", "electron_barrier_eV": 2.43, "hole_barrier_eV": 0.72, "interface_energy_J_per_m2": 2.32, "rough_electron_barrier_at_the_opposite_face_eV": 0.4, "k_mesh": [6, 4, 1], "largest_force_eV_per_angstrom": 0.075, "relaxation_settled": true, "thickest_mixed_layer_angstrom": 0.0, "contact_atoms": 44, "contact_atoms_over_3.6_angstrom_from_the_semiconductors": 35, "structure_from_the_learned_potential": {"lattice_angstrom": [[4.783, 2.761, 0.0], [-6.377, 5.523, 0.0], [0.866, -1.086, 37.883]], "species": ["P", "P", "P", "Rh", "Rh", "Rh", "Rh", "Rh", "Rh", "P", "P", "P", "Ga", "Ga", "Ga", "Ga", "Ga", "N", "N", "N", "N", "N", "Ga", "Ga", "Ga", "Ga", "Ga", "N", "N", "N", "N", "N", "Ga", "Ga", "Ga", "Ga", "Ga", "N", "N", "N", "N", "N", "Ga", "Ga", "Ga", "Ga", "Ga", "N", "N", "N", "N", "N", "Ga", "Ga", "Ga", "Ga", "Ga", "N", "N", "N", "N", "N", "Ga", "Ga", "Ga", "Ga", "Ga", "N", "N", "N", "N", "N", "Ga", "Ga", "Ga", "Ga", "Ga", "N", "N", "N", "N", "N", "Ga", "Ga", "Ga", "Ga", "Ga", "N", "N", "N", "N", "N", "Ga", "Ga", "Ga", "Ga", "Ga", "N", "N", "N", "N", "N", "Rh", "Rh", "Rh", "Rh", "Rh", "P", "P", "P", "Rh", "Rh", "Rh", "Rh", "Rh", "Rh", "P", "P", "P", "Rh", "Rh", "Rh", "Rh", "Rh", "Rh", "P", "P", "P", "Rh", "Rh", "Rh", "Rh", "Rh", "Rh"], "cartesian_positions_angstrom": [[-0.627, 7.044, -15.671], [-1.649, 3.329, -15.52], [2.025, 2.494, -15.524], [-3.56, 3.824, -14.252], [-4.879, 6.114, -14.267], [-1.17, 5.205, -14.227], [-2.488, 7.496, -14.223], [2.601, 4.314, -13.96], [0.216, 2.917, -13.976], [-3.05, 5.646, -13.004], [0.637, 4.888, -12.88], [-0.252, 0.934, -12.871], [-0.002, 0.04, -10.686], [0.038, 5.496, -10.68], [-3.152, 5.54, -10.686], [-1.612, 2.717, -10.664], [1.555, 2.757, -10.624], [-1.538, 6.472, -10.103], [-4.759, 6.454, -10.064], [-3.156, 3.688, -10.072], [-0.042, 3.635, -10.041], [3.134, 3.664, -10.036], [-1.578, 6.45, -8.102], [-3.179, 3.682, -8.079], [-4.775, 6.442, -8.072], [-0.013, 3.667, -8.05], [3.175, 3.674, -8.048], [1.584, 2.753, -7.46], [-1.603, 2.751, -7.458], [-3.174, 5.525, -7.49], [0.006, 5.518, -7.487], [-1.593, 8.284, -7.483], [-3.183, 5.524, -5.504], [-1.598, 2.76, -5.484], [0.001, 5.524, -5.501], [0.003, -0.003, -5.499], [1.592, 2.757, -5.485], [-4.78, 6.437, -4.887], [-3.191, 3.684, -4.886], [-1.593, 6.441, -4.888], [3.19, 3.677, -4.884], [-0.002, 3.683, -4.885], [-4.783, 6.443, -2.917], [-3.188, 3.682, -2.917], [-1.594, 6.443, -2.917], [3.188, 3.682, -2.917], [0.0, 3.682, -2.917], [-3.188, 5.522, -2.277], [-1.594, 2.761, -2.277], [0.0, 5.522, -2.277], [0.0, 0.0, -2.277], [1.594, 2.761, -2.277], [-3.188, 5.522, -0.32], [-1.594, 2.761, -0.32], [0.0, 5.522, -0.32], [0.0, 0.0, -0.32], [1.594, 2.761, -0.32], [-4.783, 6.443, 0.32], [-3.188, 3.682, 0.32], [-1.594, 6.443, 0.32], [3.188, 3.682, 0.32], [0.0, 3.682, 0.32], [-4.783, 6.443, 2.277], [-3.188, 3.682, 2.277], [-1.594, 6.443, 2.277], [3.188, 3.682, 2.277], [0.0, 3.682, 2.277], [-3.188, 5.522, 2.917], [-1.594, 2.761, 2.917], [0.0, 5.522, 2.917], [0.0, 0.0, 2.917], [1.594, 2.761, 2.917], [-3.187, 5.526, 4.87], [-1.595, 2.764, 4.872], [-0.001, 5.527, 4.875], [0.003, 0.001, 4.874], [1.596, 2.763, 4.872], [-4.78, 6.444, 5.507], [-3.19, 3.688, 5.503], [-1.598, 6.445, 5.511], [3.19, 3.683, 5.5], [0.0, 3.683, 5.498], [3.194, 3.684, 7.459], [0.001, 3.687, 7.457], [-3.192, 3.692, 7.464], [-4.774, 6.444, 7.47], [-1.604, 6.442, 7.477], [-1.597, 2.763, 8.07], [-0.002, 5.528, 8.074], [1.596, 2.768, 8.081], [-6.369, 5.527, 8.087], [-3.195, 5.52, 8.132], [-1.604, 2.757, 10.033], [1.601, 2.784, 10.047], [-0.008, 5.53, 10.039], [-6.341, 5.539, 10.054], [-3.202, 5.516, 10.131], [-0.024, 3.693, 10.602], [3.219, 3.68, 10.621], [-1.587, 6.455, 10.634], [-3.2, 3.642, 10.677], [1.6, 0.969, 10.701], [-0.267, 3.818, 12.636], [3.444, 3.564, 12.662], [-1.572, 6.438, 12.674], [-3.064, 3.074, 12.675], [1.48, 1.496, 12.726], [1.575, 3.645, 13.937], [-2.031, 4.599, 13.95], [-5.979, 5.504, 13.977], [-4.001, 5.044, 15.198], [-2.674, 2.731, 15.358], [-0.269, 4.112, 15.375], [3.419, 3.205, 15.408], [1.048, 1.822, 15.408], [-1.611, 6.422, 15.387], [0.268, 5.977, 16.705], [-0.815, 2.282, 16.777], [-3.481, 6.864, 16.738], [3.427, 3.191, 18.184], [-4.005, 5.037, 18.08], [-0.268, 4.128, 18.132], [-2.67, 2.741, 18.128], [1.04, 1.812, 18.188], [-1.608, 6.422, 18.128], [-2.139, 4.581, 19.488], [1.577, 3.66, 19.548], [-5.869, 5.497, 19.534], [1.052, 1.818, 20.991], [-1.627, 6.421, 20.887], [-2.662, 2.736, 20.879], [-0.288, 4.106, 20.888], [3.442, 3.203, 20.993], [-4.001, 5.047, 20.851]]}, "structure_relaxed_in_r2scan": {"lattice_angstrom": [[4.783, 2.761, 0.0], [-6.377, 5.523, 0.0], [0.931, -1.134, 37.969]], "species": ["P", "P", "P", "Rh", "Rh", "Rh", "Rh", "Rh", "Rh", "P", "P", "P", "Ga", "Ga", "Ga", "Ga", "Ga", "N", "N", "N", "N", "N", "Ga", "Ga", "Ga", "Ga", "Ga", "N", "N", "N", "N", "N", "Ga", "Ga", "Ga", "Ga", "Ga", "N", "N", "N", "N", "N", "Ga", "Ga", "Ga", "Ga", "Ga", "N", "N", "N", "N", "N", "Ga", "Ga", "Ga", "Ga", "Ga", "N", "N", "N", "N", "N", "Ga", "Ga", "Ga", "Ga", "Ga", "N", "N", "N", "N", "N", "Ga", "Ga", "Ga", "Ga", "Ga", "N", "N", "N", "N", "N", "Ga", "Ga", "Ga", "Ga", "Ga", "N", "N", "N", "N", "N", "Ga", "Ga", "Ga", "Ga", "Ga", "N", "N", "N", "N", "N", "Rh", "Rh", "Rh", "Rh", "Rh", "P", "P", "P", "Rh", "Rh", "Rh", "Rh", "Rh", "Rh", "P", "P", "P", "Rh", "Rh", "Rh", "Rh", "Rh", "Rh", "P", "P", "P", "Rh", "Rh", "Rh", "Rh", "Rh", "Rh"], "cartesian_positions_angstrom": [[-0.684, 7.099, -15.73], [-1.671, 3.377, -15.537], [1.978, 2.519, -15.618], [-3.582, 3.871, -14.305], [-4.91, 6.161, -14.354], [-1.23, 5.29, -14.298], [-2.574, 7.621, -14.244], [2.641, 4.518, -13.459], [0.253, 3.01, -14.002], [-3.098, 5.722, -13.04], [0.503, 4.997, -12.873], [-0.141, 0.95, -12.82], [0.01, 0.047, -10.66], [0.014, 5.488, -10.662], [-3.162, 5.525, -10.693], [-1.652, 2.667, -10.903], [1.569, 2.764, -10.574], [-1.559, 6.467, -10.088], [-4.745, 6.448, -10.028], [-3.156, 3.671, -10.091], [-0.072, 3.61, -10.079], [3.156, 3.664, -10.015], [-1.58, 6.444, -8.106], [-3.166, 3.666, -8.123], [-4.765, 6.436, -8.062], [-0.026, 3.651, -8.1], [3.182, 3.681, -8.065], [1.584, 2.756, -7.46], [-1.601, 2.75, -7.447], [-3.168, 5.508, -7.478], [0.01, 5.508, -7.498], [-1.589, 8.278, -7.468], [-3.18, 5.514, -5.508], [-1.596, 2.758, -5.492], [0.005, 5.516, -5.519], [0.003, -0.007, -5.5], [1.591, 2.758, -5.496], [-4.777, 6.436, -4.884], [-3.191, 3.677, -4.882], [-1.588, 6.435, -4.886], [3.19, 3.675, -4.88], [-0.001, 3.681, -4.88], [-4.783, 6.443, -2.917], [-3.188, 3.682, -2.917], [-1.594, 6.443, -2.917], [3.188, 3.682, -2.917], [0.0, 3.682, -2.917], [-3.188, 5.522, -2.277], [-1.594, 2.761, -2.277], [0.0, 5.522, -2.277], [0.0, 0.0, -2.277], [1.594, 2.761, -2.277], [-3.188, 5.522, -0.32], [-1.594, 2.761, -0.32], [0.0, 5.522, -0.32], [0.0, 0.0, -0.32], [1.594, 2.761, -0.32], [-4.783, 6.443, 0.32], [-3.188, 3.682, 0.32], [-1.594, 6.443, 0.32], [3.188, 3.682, 0.32], [0.0, 3.682, 0.32], [-4.783, 6.443, 2.277], [-3.188, 3.682, 2.277], [-1.594, 6.443, 2.277], [3.188, 3.682, 2.277], [0.0, 3.682, 2.277], [-3.188, 5.522, 2.917], [-1.594, 2.761, 2.917], [0.0, 5.522, 2.917], [0.0, 0.0, 2.917], [1.594, 2.761, 2.917], [-3.191, 5.522, 4.875], [-1.598, 2.762, 4.877], [-0.005, 5.524, 4.879], [-0.001, -0.004, 4.879], [1.592, 2.759, 4.876], [-4.783, 6.441, 5.505], [-3.193, 3.684, 5.502], [-1.602, 6.44, 5.51], [3.187, 3.68, 5.495], [-0.002, 3.682, 5.495], [3.189, 3.679, 7.452], [-0.004, 3.684, 7.454], [-3.198, 3.688, 7.466], [-4.78, 6.437, 7.468], [-1.61, 6.436, 7.478], [-1.6, 2.759, 8.063], [-0.007, 5.523, 8.079], [1.591, 2.763, 8.074], [-6.377, 5.521, 8.084], [-3.201, 5.516, 8.134], [-1.602, 2.758, 10.024], [1.591, 2.766, 10.036], [-0.006, 5.531, 10.049], [-6.362, 5.529, 10.05], [-3.212, 5.513, 10.139], [-0.018, 3.687, 10.6], [3.197, 3.681, 10.616], [-1.594, 6.448, 10.647], [-3.192, 3.644, 10.676], [1.58, 0.949, 10.695], [-0.281, 3.795, 12.64], [3.463, 3.559, 12.656], [-1.644, 6.431, 12.688], [-3.005, 3.014, 12.68], [1.429, 1.544, 12.717], [1.584, 3.662, 13.947], [-2.045, 4.592, 13.959], [-5.945, 5.484, 13.97], [-3.995, 5.047, 15.203], [-2.679, 2.733, 15.384], [-0.276, 4.11, 15.381], [3.461, 3.229, 15.412], [1.086, 1.836, 15.424], [-1.606, 6.423, 15.414], [0.272, 5.981, 16.74], [-0.794, 2.29, 16.796], [-3.463, 6.887, 16.768], [3.436, 3.198, 18.214], [-3.99, 5.052, 18.076], [-0.246, 4.145, 18.146], [-2.644, 2.753, 18.151], [1.046, 1.823, 18.223], [-1.594, 6.436, 18.167], [-2.121, 4.587, 19.518], [1.598, 3.67, 19.582], [-5.864, 5.516, 19.566], [1.07, 1.835, 21.042], [-1.609, 6.438, 20.932], [-2.652, 2.74, 20.919], [-0.277, 4.111, 20.906], [3.464, 3.222, 21.075], [-3.989, 5.057, 20.851]]}}], "notes_on_the_results": {"notes": ["the search could add or remove atoms at the chemical potentials given, as if from a reservoir, and the interface energy includes what that gained; had the two crystals been their only source, with pure elements left over, the same cells would give 2.43 J/m², or less if those elements reacted in turn"]}, "run_times": ["structure search with the learned potential PET-MAD, 2 runs (105 to 134 atoms): 535 to 676 s each on 16 vCPUs (AMD EPYC).", "r²SCAN relaxation in our DFT code (134 atoms): 724 s on 16 vCPUs (Intel Xeon).", "r²SCAN single point in our DFT code (134 atoms): 1,317 s on 16 vCPUs (Intel Xeon)."]}